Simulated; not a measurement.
{"formula": "NaSnS2", "space_group": "R-3m", "property": "optical response and colour of a metal", "method": {"name": "r²SCAN", "program": "dft", "known_error": "In our tests on 21 metals, its reflectance near 633 nm missed the measured one by 4 percentage points in the median, but by 19 to 28 in copper, TiN and AuAl₂, and in an earlier test by 38 in VN."}, "notes": ["The spectrum is that of independent particles, without local fields or spin–orbit coupling. The free electrons' damping isn't calculated, but taken as 0.1 eV. The transitions between bands are smeared by 0.1 eV, and their lifetimes, which would smooth peaks and dips, are left out.", "A reflectance is a flat surface's at normal incidence, and the colour is that of its mirror reflection in daylight. They and ε are means over polarisations. The film is free-standing and has that mean ε, and the sunlight is AM1.5G. The sphere is far smaller than the wavelength, and a value for a range is a mean over photon energy.", "The lowest plasmon is taken as the first energy at which ε₁ rises through zero with an ε₂ under 2, or under 5 if that zero is sharp. The strongest peak of energy loss can lie far higher."], "structure": {"cell": {"a": 3.872, "c": 20.317}, "sites": [["Na", "3a", 0, 0, 0], ["Sn", "3b", 0, 0, 0.5], ["S", "6c", 0, 0, 0.2435]], "relaxed_in": "r²SCAN", "starting_structure": "a calculated one from the Materials Project"}, "values": {"unscreened_plasma_energy_of_free_electrons_eV": 3.06, "least_unscreened_plasma_energy_over_polarisations_eV": 2.04, "polarisation_of_plasmon_and_onset": "across c", "lowest_plasmon_eV": 1.23, "interband_onset_eV": 2.27, "width_of_clear_window_above_plasmon_eV": 1.05, "reflectance_percent": {"450 nm": 30, "550 nm": 25, "633 nm": 20, "650 nm": 19}, "permittivity_at_633_nm": {"ε1": 6.8, "ε2": 0.15}, "interband_ε2": {"0.5 eV": 0.0, "0.75 eV": 0.0, "1 eV": 0.0, "1.25 eV": 0.0, "1.5 eV": 0.0, "2 eV": 0.06, "3 eV": 6.0, "5 eV": 14}, "colour_CIELAB": {"L*": 56, "a*": -3, "b*": -9, "C*": 9}, "sunlight_absorbed_by_an_opaque_piece_percent": 70, "daylight_through_a_10_nm_film_percent": 78, "width_of_hyperbolic_range_eV": 0.37, "absorption_of_a_small_sphere_in_water_um2_per_um3": {"400 to 700 nm": 3.4, "700 to 1350 nm": 10}, "mean_interband_ε2_from_800_to_2500_nm": 0.0}, "ground_state": {"method": "r²SCAN", "program": "dft", "energy_above_hull_meV_per_atom": 90, "magnetic_order": "none"}, "notes_on_the_results": {"notes": ["The free electrons' plasma energy is 3.06 eV (3.5 across c and 2.0 along c). The plasmon is given for light polarised across c, where the crystal conducts best. With the transitions between bands, the lowest plasmon lies at 1.23 eV, where that polarisation's ε₁ rises through zero and ε₂, with the free electrons' part, is 0.65. By axis, the lowest plasmons are: 1.23 eV across c and 0.75 eV along c.", "Up to 8 eV, the mean ε₂ of the transitions between bands has local peaks of 10 at 3.4 eV, 14 at 5.0 eV and 9.5 at 6.4 eV. For light polarised across c, the ε₂ of the transitions between bands first reaches 1 at 2.27 eV. It stays under 1 from the plasmon up to 2.27 eV, which is a clear window of 1.05 eV.", "At 633 nm, depending on the polarisation, it reflects 19% across c and 22% along c, a contrast of 3 points.", "Between 0.5 and 5 eV, a small sphere of it in water absorbs with its most prominent peak at 1.03 eV, where its cross-section for each volume is 68 μm² per μm³ and ε is −3.5 + 1.1i for the polarisation that absorbs most. The sphere's plasmon needs ε₁ near −3.5 and a small ε₂.", "From 0.80 eV to 1.17 eV the crystal is hyperbolic: ε₁ is negative for one polarisation and positive for another, and in both larger in size than ε₂. The loss matters least at 0.91 eV, where ε is −6.7 + 1.6i across c and 2.4 + 0.54i along c. Its lower end is set by the positive ε₁, and just beyond it ε is 0.75 + 0.83i along c. Its upper end is set by the negative ε₁, and just beyond it ε is −0.67 + 0.72i across c."]}, "run_times": {"this_property": ["r²SCAN single point with independent-particle optics (4 atoms, 864 k-points, 26 empty bands): 3.6 min on 4 vCPUs (AMD EPYC)."]}}